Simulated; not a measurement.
{"formula": "ZnMn2O4", "space_group": "I4_1/amd", "property": "the optical frequencies, with the atoms that move in each", "method": {"name": "lattice dynamics at Γ, starting from the crystal as relaxed in PBE", "program": "our DFT code", "run_in": "PBE", "as_run": ["Our DFT code calculated the vibrations at Γ by perturbation theory in PBE, for the relaxed crystal, in its magnetic order and averaged over that order's domains."], "in_general": "The harmonic frequencies at the zone centre of the primitive cell are calculated in the ground state's own method and magnetic order, for a metal or an insulator. They leave out the longitudinal shift, anharmonicity and the rest of the zone, so they can't show that a crystal is stable. Against 15 or more crystals' measurements, r²SCAN's and HSE06's highest frequency was typically 2 or 3% off, more if soft. Our DFT code gives the force constants, or VASP the forces on displaced atoms, from which our own scripts take them. The scripts impose the crystal's symmetry and the acoustic sum rule, and find the modes."}, "notes": ["Our DFT code calculated the vibrations at Γ by perturbation theory in PBE, for the relaxed crystal, in its magnetic order and averaged over that order's domains."], "structure": {"origin_choice": 2, "cell": {"a": 5.732, "c": 9.456}, "sites": [["Zn", "4a", 0, 0.75, 0.125], ["Mn", "8d", 0, 0, 0.5], ["O", "16h", 0, 0.0255, 0.2537]], "relaxed_in": "PBE", "starting_structure": "a measured one from the Crystallography Open Database"}, "values": {"lowest_optical_vibration_at_Γ_in_cm⁻¹": 118, "highest_vibration_at_Γ_without_the_longitudinal_shift_in_cm⁻¹": 637}, "notes_on_the_results": {"notes": ["Optical vibrations at Γ in cm⁻¹, each with the element that has the largest share of its kinetic energy: 118 (×2, 72% Mn), 141 (×2, 69% Mn), 151 (50% Zn), 154 (81% Zn), 157 (×2, 89% Zn), 167 (95% Mn), 214 (84% Mn), 215 (×2, 51% O), 243 (72% O), 254 (91% Mn), 262 (×2, 91% O), 276 (100% O), 317 (83% O), 327 (×2, 63% O), 341 (57% Mn), 344 (66% Mn), 383 (100% O), 396 (100% O), 407 (66% O), 448 (84% O), 462 (×2, 97% O), 474 (×2, 67% O), 496 (91% O), 557 (×2, 100% O), 572 (79% O), 577 (×2, 71% O), 599 (99% O), 627 (85% O), 637 (100% O). In a polar crystal these are the transverse frequencies.", "Each element's frequency in cm⁻¹, if one of its atoms moved in every primitive cell, all in step, with the other atoms held, as a root mean square over sites and directions: Zn 186, Mn 287 and O 437. The root mean square of all the frequencies at Γ, with the three acoustic ones as zero, is 371 cm⁻¹."]}, "run_times": {"this_calculation": ["Our DFT code, PBE DFPT Γ-point phonons with their ground state (14 atoms, 144 k-points, spin-polarised): 14 min on 16 vCPUs (Intel Xeon)."]}}